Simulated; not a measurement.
{"step": "CHCN* → CH* + CN*", "face": "CoSi₂(110)", "about": "Part of a network of reactions for the thermal atomic layer deposition of CoSi2 on itself. The slab was cut from the crystal at rev-vdW-DF2's lattice (a = 5.349 Å), and is 7.6 Å thick, with its lowest 60% of atoms held and Co and Si outermost. In rev-vdW-DF2 its surface energy is 16% above that of the lowest face that was tried, (111), at chemical potentials midway between those of the film's equilibria with its two neighbouring solids. In rev-vdW-DF2's tests of this slab with Cl, CO and an adatom, a finer k-mesh than the energies' moved an energy of adsorption by up to 0.03 eV (1.8%), a wider cell (where the site was the same) by 0.02 eV (1.3%), and more held layers by 0.03 eV (1.8%), where the percentages are of those energies' mean size.", "method": "Plane-wave PAW DFT in our DFT code. rev-vdW-DF2 made the structures and vibrations, from starts that learned potentials proposed, and r²SCAN+rVV10, optB88-vdW and RPBE are single points on those structures. optB88-vdW is close kin to rev-vdW-DF2, so their agreement shows little, and RPBE has no dispersion, so it binds large fragments too weakly. A star marks what is adsorbed. Each fragment is alone in its cell on a clean face, where a film that grows is crowded and rough. Energies are electronic, with no zero-point energy unless they say so. The slab is Co30Si60, with its lowest 54 atoms held, in a cell of 1.21 nm² by 22.5 Å, with a dipole correction. Its k-mesh is 2×2 shifted for structures and 3×3 shifted for energies, which are extrapolated from a Gaussian smearing of 0.2 eV. Each energy had a search for lower electronic states. rev-vdW-DF2's also tested for a magnet, and the other methods have spin only where it found one. Wavenumbers are with the slab held still, so by the reduced mass the stretch of a bond to one of its atoms is too low, by up to about half where that atom is much the lighter. Reactants and products are each at their lowest found, and apart, from runs that aren't among those timed here. Atoms count as bonded within 1.22 times the sum of their covalent radii plus 0.1 Å, and hollows of different stacking aren't told apart.", "search": "The learned potential PET-MAD began 18 scans and 40 guesses with the bonds half made, and refined the lowest, which it also tried at 24 other places. Another learned potential climbed from 32 copies of the lowest tops. DFT tried 1 of the lowest paths, and a lower one may exist. Moves between sites and conformers are taken to be faster than the step. One calculator jumped between all these structures, which is the likely cause of any warning on its trajectory's energy.", "known_errors": ["Against 15 barriers of small molecules on Ru, Rh, Ir and NiAl, derived from measurements (three are those of functionals that match molecular beams, one of them RPBE), the mean absolute error was 0.41 eV (46% of the mean size) in rev-vdW-DF2, 0.50 (55%) in r²SCAN+rVV10, 0.35 (39%) in optB88-vdW and 0.16 (18%) in RPBE. On average rev-vdW-DF2 put the 7 from the gas 0.56 eV (77%) too low, the 5 splittings on the surface 0.29 eV (31%) too low and the 3 recombinations 0.28 eV (22%) too high. In rev-vdW-DF2, 29 differences between them of over 0.2 eV (0.87 on average) were 58% off, and 86% had the right sign. So rev-vdW-DF2 missed our pass mark (0.2 eV and 25%, with differences under 50% off and 85% right in sign). RPBE met it. Trends between faces are barely tested. No measured case had a halogen, a precursor or a large ligand, or was on Mo or a silicide.", "A random 162 steps were searched again on PET-MAD alone, about three times as hard and from another seed. In rev-vdW-DF2 its top was over 0.1 eV lower (about 14% of a typical barrier) in 24, and that much higher in 11. Only 10 of the lower ones were converged saddles that lead to the products, and those were at most 0.5 eV lower.", "As a test of the program alone, VASP made r²SCAN+rVV10 single points on the same structures for 1099 steps of smaller fragments without spin. Its barriers differed from our DFT code's by a mean 0.004 eV (0.6% of their mean size), and by at most 0.03."], "outcome": "The top is a saddle that was converged on DFT's forces, with a negative curvature along its mode. DFT relaxations from its two sides gave the structures before and after it. Those could stop at 0.05 eV/Å, so either may be a shelf and no true minimum.", "top_above_the_reactants_eV": {"rev-vdW-DF2": 1.22, "r²SCAN+rVV10": 1.36, "optB88-vdW": 1.19, "RPBE": 1.2, "range": "0.17 eV, 14% of their mean size (0.17 eV without RPBE)"}, "reaction_energy_eV": {"rev-vdW-DF2": 0.31, "r²SCAN+rVV10": 0.13, "optB88-vdW": 0.3, "RPBE": 0.24, "range": "0.18 eV, 73% of their mean size (0.18 eV without RPBE)", "signs": "agree"}, "rates": {"about": "By transition-state theory, at kT/h over the highest in free energy of the top and the two sides, with no tunnelling, diffusion or count of equivalent paths. Where two fragments meet, a constant is per site, and is to be multiplied by both coverages. The adsorbate's atoms vibrate harmonically on a rigid slab, with imaginary modes and those under 50 cm⁻¹ raised to that, which understates the entropy of what is loosely bound.", "°C": [200, 300, 400], "forward": {"rev-vdW-DF2_zero_point_change_to_the_top_eV": -0.08, "rev-vdW-DF2_prefactor_over_the_top_at_300_°C_per_s": "4.5e+12", "log10_rate_constant_per_s": {"rev-vdW-DF2": [0.4, 2.6, 4.1], "r²SCAN+rVV10": [-1.1, 1.3, 3.1], "optB88-vdW": [0.7, 2.8, 4.3], "RPBE": [0.6, 2.7, 4.2], "range": [1.8, 1.5, 1.2], "range_without_RPBE": [1.8, 1.5, 1.2]}}, "backward": {"rev-vdW-DF2_zero_point_change_to_the_top_eV": -0.04, "rev-vdW-DF2_prefactor_over_the_top_at_300_°C_per_s": "5.4e+12", "log10_rate_constant_per_s": {"rev-vdW-DF2": [3.3, 5.0, 6.2], "r²SCAN+rVV10": [0.0, 2.3, 3.8], "optB88-vdW": [3.5, 5.2, 6.3], "RPBE": [2.8, 4.6, 5.8], "range": [3.5, 2.9, 2.5], "range_without_RPBE": [3.5, 2.9, 2.5]}}}, "in_rev-vdW-DF2": {"apart": {"CHCN*": "C to 1 Co and 1 Si; N to 1 Co and 1 Si", "CH*": "C to 2 Co and 2 Si", "CN*": "C to 1 Co and 1 Si; N to 1 Co and 1 Si"}, "along_the_path": {"before": {"eV_against_the_top_on_the_structures_mesh": -1.07, "parting_C1–C3_Å": 1.49, "bonded": "C to 2 Si; C to 1 Co and 1 Si; N to 2 Si"}, "top": {"eV_against_the_top_on_the_structures_mesh": 0.0, "parting_C1–C3_Å": 2.38, "bonded": "C to 2 Si; C to 1 Co and 1 Si; N to 2 Si"}, "after": {"eV_against_the_top_on_the_structures_mesh": -0.07, "parting_C1–C3_Å": 2.89, "bonded": "C to 2 Si; C to 1 Co and 1 Si; N to 2 Si"}}, "at_the_top": {"bonds_to_the_slab_Å": {"C1–Si(s)": [1.83, 1.83], "C3–Co(s)": [1.84], "C3–Si(s)": [2.13], "N4–Si(s)": [1.92, 1.92]}, "own_bonds_Å": {"C1–H2": 1.09, "C3–N4": 1.28}, "bader_charge_e": -2.83, "bader_charges_e": {"C1": -1.54, "H2": 0.08, "C3": 0.31, "N4": -1.69}, "work_function_eV": {"clean": 5.09, "with_it": 5.02}, "d_band_centre_of_the_bonded_atoms_when_clean_eV": -1.17, "largest_move_of_a_slab_atom_Å": 0.19, "wavenumbers_cm-1": "255i 215 357 383 433 446 559 609 644 843 1364 3081", "structure_Å": "C1 0.00 0.00 1.25; H2 -0.01 0.07 2.34; C3 1.74 -1.62 1.08; N4 1.25 -2.80 1.11; Si(s) -1.31 -0.41 0.03; Si(s) 1.19 0.61 0.00; Co(s) 3.07 -0.80 0.09; Si(s) 2.66 -3.09 -0.16; Si(s) -0.01 -3.79 0.04"}}, "run_times": ["a search for a fragment's poses with the learned potential PET-MAD (94 atoms): 529 s on 16 vCPUs (AMD EPYC).", "a search for a step's saddles with the learned potential PET-MAD (94 atoms): 876 s on 16 vCPUs (Intel Xeon).", "rev-vdW-DF2 search for a saddle and its ends in our DFT code, with the learned potential PET-MAD choosing the steps (94 atoms): 941 s on 16 vCPUs (Intel Xeon).", "rev-vdW-DF2 relaxation of a slab in our DFT code (90 atoms): 25 s on 16 vCPUs (AMD EPYC).", "rev-vdW-DF2 single point on a slab in our DFT code, with a search for lower electronic states, 3 runs (90 to 94 atoms): 28 to 339 s each on 16 vCPUs (AMD EPYC).", "r²SCAN+rVV10 single point on a slab in our DFT code, with a search for lower electronic states, 2 runs (90 to 94 atoms): 234 to 270 s each on 16 vCPUs (Intel Xeon).", "optB88-vdW single point on a slab in our DFT code, with a search for lower electronic states, 2 runs (90 to 94 atoms): 46 to 77 s each on 16 vCPUs (AMD EPYC, Intel Xeon).", "RPBE single point on a slab in our DFT code, with a search for lower electronic states, 2 runs (90 to 94 atoms): 50 to 90 s each on 16 vCPUs (Intel Xeon).", "searches for saddles and their ends with a learned potential, and not DFT (94 atoms): 23 s on one shared H100.", "rev-vdW-DF2 force constants of an adsorbate by finite differences in our DFT code (94 atoms): 820 s on 16 vCPUs (Intel Xeon)."]}